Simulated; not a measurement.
{"formula": "MgZr3Co4", "space_group": "R-3m", "property": "electric field gradients and quadrupole couplings", "method": {"name": "r²SCAN", "program": "dft", "known_error": "In our tests on 74 crystals, none a known magnet or with a U, 83 quadrupole couplings lay typically 10% from the measured ones, but small ones can be far off, and in four salts with nearly degenerate d orbitals Fe's Mössbauer splittings were mostly 1.6 to 3 times too large."}, "notes": ["The gradients are for atoms at rest. Vzz is the tensor's principal value of largest size. A coupling is the size of eQVzz/h, for the isotope's tabulated quadrupole moment Q (Stone, IAEA, INDC(NDS)-0833, 2021). A site's number counts its element's sites in the structure's order.", "The gradients are those of the magnetic state, whose order, uneven filling of the orbitals or slight distortion can give a site a gradient or an asymmetry that the structure's symmetry forbids. Where it makes a site's atoms differ, the largest is given. An NQR line leaves out the hyperfine field of that order, which would split it.", "The remaining notes are on the crystal's structure and ground state.", "r²SCAN puts the magnetic metals Cr, Fe and Co too low in energy beside many of their compounds, so one that has been made can seem unstable, most of all where that element is among its competing phases.", "r²SCAN can give a metal moments that are too large, or that the real one lacks, and can choose the wrong order."], "caution": "Some of these results are doubtful; see the notes after them.", "values": {"sites": {"Mg": {"Vzz_1e21_V_per_m2": 0.27, "asymmetry": 0.0, "isotope": "25Mg", "quadrupole_coupling_size_MHz": 1.29, "highest_NQR_line_MHz": 0.388}, "Zr1": {"Vzz_1e21_V_per_m2": -0.72, "asymmetry": 0.0, "isotope": "91Zr", "quadrupole_coupling_size_MHz": 3.05, "highest_NQR_line_MHz": 0.914}, "Zr2": {"Vzz_1e21_V_per_m2": 0.16, "asymmetry": 0.0, "isotope": "91Zr", "quadrupole_coupling_size_MHz": 0.686, "highest_NQR_line_MHz": 0.206}, "Co1": {"Vzz_1e21_V_per_m2": -0.95, "asymmetry": 0.0, "Vzz_axis": "along c (along its bonds to Mg and Zr)", "isotope": "59Co", "quadrupole_coupling_size_MHz": 9.61, "highest_NQR_line_MHz": 2.06}, "Co2": {"Vzz_1e21_V_per_m2": 2.07, "asymmetry": 0.0, "Vzz_axis": "along c (towards a neighbouring Zr)", "isotope": "59Co", "quadrupole_coupling_size_MHz": 21.0, "highest_NQR_line_MHz": 4.5}}}, "structure": {"cell": {"a": 4.459, "c": 21.884}, "sites": [["Mg", "3a", 0, 0, 0], ["Zr", "3b", 0, 0, 0.5], ["Zr", "6c", 0, 0, 0.2555], ["Co", "6c", 0, 0, 0.1276], ["Co", "6c", 0, 0, 0.3783]], "relaxed_in": "r²SCAN", "starting_structure": "a guess, made by putting other elements into a known structure and scaling its cell"}, "ground_state": {"method": "r²SCAN", "program": "dft", "energy_above_hull_meV_per_atom": 12, "magnetic_order": "ferromagnetic"}, "notes_on_the_results": {"notes": ["By Löwdin's projections, Co1's d orbitals hold 7.84 electrons, and dxy + dx²−y² − (dxz + dyz)/2 − dz² is −0.04, with z along the axis of Vzz; Co2's d orbitals hold 7.92 electrons, and dxy + dx²−y² − (dxz + dyz)/2 − dz² is +0.08, with z along the axis of Vzz. These counts move charge from anions to cations, so they compare only between sites with like neighbours, and to about 0.03 electron. A positive imbalance makes Vzz more positive, but uneven p orbitals, which aren't counted, often outweigh it.", "At Mg, Zr1 and Zr2, a coarser mesh of k-points may change the gradient by up to a quarter, or by 0.04 × 10²¹ V/m² where it is small."]}, "run_times": {"this_property": ["r²SCAN single point with electric field gradients, 2 runs (8 atoms, spin-polarised): 19 s (1,372 k-points) and 69 s (2,916 k-points) on 16 vCPUs (AMD EPYC).", "r²SCAN single point (8 atoms, 864 k-points, spin-polarised): 25 s on 16 vCPUs (AMD EPYC).", "Together these used 30 vCPU-minutes."]}}